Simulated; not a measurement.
{"formula": "RhPt4", "space_group": "R-3m", "property": "Bader charges", "method": {"name": "r²SCAN, with Bader's analysis of the density", "program": "our DFT code", "known_error": "In our tests on over 100 crystals, our DFT code's and VASP's mean charges of an element differed by 0.01 e in the median, and by about 0.3 e at most, in perchlorates, where our DFT code's match a calculation with all the electrons."}, "notes": ["Sites are numbered by element in the order of the structure's list, and are given only where an element's atoms differ by 0.05 e or more.", "A Bader charge is not an oxidation state: in a salt it's usually smaller, and in an alloy it also counts how the atoms share the space.", "Our own script averages the atoms' charges, and gives any maximum of the density on a bond between two like atoms of a non-metal or metalloid to those atoms.", "Electrons between the atoms, as in an electride, count as an atom's unless the density has a maximum there.", "The values leave out spin–orbit coupling.", "The remaining notes are on the crystal's structure and ground state.", "Another structure of this formula, one from Alexandria in space group I4/m, lies 10 meV per atom below the crystal.", "The magnetic orders were compared without spin–orbit coupling, which is strong on Rh, and can change which is lowest.", "r²SCAN can give a metal moments that are too large, or that the real one lacks, and can choose the wrong order."], "caution": "The crystal's structure or ground state is in some doubt; see the notes after the results.", "structure": {"cell": {"a": 2.766, "c": 34.095}, "sites": [["Rh", "3a", 0, 0, 0], ["Pt", "6c", 0, 0, 0.2006], ["Pt", "6c", 0, 0, 0.398]], "relaxed_in": "r²SCAN", "starting_structure": "a calculated one from the Alexandria database"}, "values": {"mean_charges_e": {"Rh": 0.2, "Pt": -0.05}, "charges_of_unlike_sites_e": {"Pt1": -0.02, "Pt2": -0.08}, "mean_basin_volumes_Å3": {"Rh": 13.7, "Pt": 15.4}}, "ground_state": {"method": "r²SCAN", "program": "our DFT code", "energy_above_hull_meV_per_atom": 10, "magnetic_order": "antiferromagnetic", "kind_of_order_is_decided_in_this_method": false}, "notes_on_the_results": {"notes": ["The remaining notes are on the crystal's structure and ground state.", "The magnetic order is undecided, since the lowest states are too close to rank with confidence."]}, "run_times": {"this_property": ["Our DFT code, r²SCAN single point with Bader charges (10 atoms, 784 k-points, spin-polarised): 10 s on 16 vCPUs (AMD EPYC)."]}}